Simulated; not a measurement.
{"series": "Hf adatoms on faces of Co", "what_changes": "the face", "about": "These values are gathered from the members' own records, and the series may have further members that aren't given here. A pair of members is compared in the methods that have both. The methods disagree on it if two put it in opposite orders, each by more than any stated margin, and it's otherwise too close to tell if one is within that margin. Signs are counted likewise. A percentage is null where the mean size is within the margin. Agreement between methods doesn't show that they're right.", "quantities": [{"quantity": "barrier for hopping, in the easiest direction, in eV", "methods_and_checks": ["Plane-wave PAW in the DFT code. Sites and paths were searched on a learned potential that was corrected to each member's first method, and were converged in every semilocal one, while any hybrid's values are single points. A barrier for hopping is the highest saddle on the lowest route that was found from the adatom's lowest site to a copy of it, less that site's energy. On flat faces, mostly of metals, r²SCAN+rVV10's barriers have a median error of 26% against 87 measurements, which misses our mark of 20%."], "members": [{"member": "Co(0001)", "RPBE": 0.195, "r²SCAN+rVV10": 0.162}, {"member": "Co(10-10)", "note": "Its own record lists a doubt.", "RPBE": 0.074, "r²SCAN+rVV10": 0.058}, {"member": "fcc Co(100)", "note": "Its own record lists a doubt.", "RPBE": 0.49, "r²SCAN+rVV10": 0.358}, {"member": "fcc Co(111)", "RPBE": 0.166, "r²SCAN+rVV10": 0.082}], "agreement": {"margin": 0.02, "r²SCAN+rVV10 against RPBE": {"on_each_member's_sign": {"agree": 4, "disagree": 0}, "on_each_pair's_order": {"agree": 6, "disagree": 0}, "mean_difference": -0.0663, "mean_absolute_difference_as_percent_of_the_mean_size": 28.6, "mean_absolute_difference_in_changes_between_members_as_percent_of_their_mean_size": 31.2}}}, {"quantity": "adsorption energy, in eV", "methods_and_checks": ["Plane-wave PAW in the DFT code. Sites and paths were searched on a learned potential that was corrected to each member's first method, and were converged in every semilocal one, while any hybrid's values are single points. An adsorption energy is from the clean slab and the free atom, and is negative where the atom binds. Against 26 measured adsorption energies of metal atoms, nearly all on metals, r²SCAN+rVV10's median error is 26% (0.53 eV; always guessing the measured median gives 15%), and it binds too strongly in 21. That misses our mark of 10%."], "members": [{"member": "Co(0001)", "RPBE": -5.609, "r²SCAN+rVV10": -6.341}, {"member": "Co(10-10)", "note": "Its own record lists a doubt.", "RPBE": -6.031, "r²SCAN+rVV10": -6.697}, {"member": "fcc Co(100)", "note": "Its own record lists a doubt.", "RPBE": -5.745, "r²SCAN+rVV10": -5.888}, {"member": "fcc Co(111)", "RPBE": -5.702, "r²SCAN+rVV10": -6.586}], "agreement": {"margin": 0.02, "r²SCAN+rVV10 against RPBE": {"on_each_member's_sign": {"agree": 4, "disagree": 0}, "on_each_pair's_order": {"agree": 4, "disagree": 2}, "mean_difference": -0.606, "mean_absolute_difference_as_percent_of_the_mean_size": 10.5, "mean_absolute_difference_in_changes_between_members_as_percent_of_their_mean_size": 174.9}}}]}